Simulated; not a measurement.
{"defect": "one of the stack's own Si–Si bonds", "passivant": "H and F", "place": "1.6 Å into the Si₀.₅Ge₀.₅ from interface 1, strained Si₀.₅Ge₀.₅(001) under SiO₂", "stack": "SiO₂ on strained Si₀.₅Ge₀.₅(001)", "series": ["the passivants of one bond (at Si89–Si104, one of the stack's own Si–Si bonds) in a stack of SiO₂ on strained Si₀.₅Ge₀.₅(001), by the passivant"], "model": "The clean cell has 208 atoms and is 10.9 × 10.9 Å in the plane. It repeats 18 Å of Si₀.₅Ge₀.₅ and 12 Å of amorphous SiO₂, with no vacuum. In the plane the Si₀.₅Ge₀.₅ has r²SCAN's lattice constant of Si (a = 5.444 Å). The alloy is ordered, but its atoms that bond to the film's anions are all Si, and so are those that bear H. Its band edges are those of a 16-atom cell, which in r²SCAN lay within 0.06 eV (about 10% of the gap) of the mean of six random 64-atom ones. The film is one small, fully bonded network of about 2.2 g/cm³, which stands in for the glass. The channel's atoms with one, two and three bonds to O number 2, 5 and 2 at interface 1, and 2, 5 and 0 at interface 2. The cell has the bonds of a model of SiO₂ on Si(001). That is one of 48 networks that were annealed by switching bonds under a model of springs, with six H atoms on chosen sorts of site. The learned potential PET-MAD relaxed the lowest, and r²SCAN chose among eight for a low energy, a clean gap, a small field in the channel and a usual density. The cell was aged until 47 anneals and pushes with PET-MAD proposed nothing that r²SCAN put 0.01 eV lower. r²SCAN then relaxed its atoms and its period. A real interface has many local structures, and this is only one. The disorder of so small a cell leaves a built-in field of about 0.5 V/nm in the film, in HSE06, which shifts its levels with depth.", "method": "Plane-wave PAW DFT in our DFT code, with waves that fade out about a cutoff of 510 eV and end at 561, the one k-point (¼, ¼, ¼) and 0.01 eV of Gaussian smearing. The meta-GGA r²SCAN and the screened hybrid HSE06 each relaxed all the atoms, at a fixed lattice. The learned potential PET-MAD, which knows no charge, relaxed 44 starts of the bare defect and 54 with the passivant, and proposed their forms. Rough neutral single points, and then the relaxed states' orbitals, suggested which charges could be stable with the Fermi level between about -1.6 and 2.5 eV on HSE06's scale below. No charge past ±4 was tried, nor past ±2 in a cell that differs from the clean one only by an O atom or an added H. r²SCAN relaxed the likeliest forms, and any that were built by rule, with the charge +3, +2, +1 or 0 when bare and +2, +1 or 0 with the passivant. In each charge that the bare defect or the passivated one held, it also relaxed any new form among the lowest two that another learned potential found from those forms and 32 or more distortions. For the bare and the passivated defect that search had two rounds, whose starts and forms are counted together, repeats included. The second had more and other distortions, and handed up to twice as many forms to r²SCAN. HSE06 relaxed the lowest of them, and further starts. Each charge's lowest state was then solved again with a free spin and a search for lower electronic states. A charge counts only if it stays at the defect, and its periodic images are removed by this study's own solution of Komsa and Pasquarello's model for layered dielectrics. The single points are only of the charges that HSE06 holds. So small a cell can't show a shallow level. A layer's band edges are calculated apart, in the same functional on a k-mesh, and lined up by the potential at its inner atoms. They are the bulk material's, and lack a thin layer's confinement, though a monolayer's are those of the lone sheet. A crystal's have r²SCAN's shift from spin–orbit coupling, which nothing else has, and a glass's lie in the tails of its bands. No energy has vibrations or temperature.", "known_errors": "Against 10 measured activation energies of H₂'s reaction with dangling bonds and of the H's loss, with zero-point terms, HSE06 was 0.35 eV off on average (16% of their size). That missed our marks, but beat predicting no change between like cases. The others' mean misses were: HISS 0.36 eV (17%), r²SCAN 0.39 eV (18%). At the Si and Ge of a channel, its barriers counted from H₂ in the gas were on average 0.33 eV too low (21%), and its energies to free an H atom 0.48 eV too high (18%). Some of the measured barriers count from H₂ dissolved in the oxide, which could move that first error by 0.1 eV (6%) either way. Those are all in Si, SiGe, SiC or SiO₂, and no other material's, passivant's or step's energy was checked. r²SCAN's anharmonic X–H stretches were on average 2.6% from 12 measured ones, some of them on free surfaces. That failed our check, as it did no better between like cases than predicting no change. Against 10 measured levels of dangling bonds at Si and SiC under SiO₂, HSE06 was 0.58 eV off on average (28% of the gap). That failed our check, as it did no better between like cases than predicting no change. On Si its +1/0 levels were on average 0.31 eV too low (28%), and its 0/−1 levels 0.13 eV too high (12%). On SiC those of a C adatom over a second-layer C, which may not be the measured centre, were 2.01 eV too high (62%). Against 46 measured levels of main-group defects in bulk crystals, placed in the middle of such stacks' channels, HSE06 gave a value for 43, and was 0.13 eV off on average (7% of the gap). That missed our marks, but beat predicting no change between like cases. Against 24 measured levels of transition metals placed likewise, HSE06 was 0.18 eV off on average (13% of the gap). That passed our check. Against 9 measured levels in insulators, which are less surely assigned, HSE06 gave a value for 7, and was 0.54 eV off on average (8% of the insulator's calculated gap), mostly too low. That missed our marks, but beat predicting no change between like cases. Against 36 measured valence offsets at insulators, HSE06 was 0.73 eV off on average (36% of their size), mostly too low. That missed our marks, but beat predicting no change between like cases. HSE06's isotropic hyperfine couplings were a median of 22% from 9 measured ones. That missed our marks, but beat predicting no change between like cases. This stack's HSE06 barrier for electrons from Si₀.₅Ge₀.₅ into amorphous SiO₂, as a mean over its interfaces, is 0.70 eV (23%) under one laboratory's measurement. A 4×4 k-mesh moved r²SCAN's formation energies of seven defects by up to 0.03 eV (about 1%) in a stack on Si that is 12 Å wide, and a Si vacancy's by 0.18 eV (about 5%) in one of 11 Å. The search for forms had one round unless the method says two, and it can miss a lower one, above all in a glass. After one round, a harder search put some charge over 0.1 eV lower in r²SCAN in 18 of 70 random defects, by 0.55 eV on average (19% of those formation energies) and up to 1.3. After two, a third round did so in 8 of 50 others, by 0.47 eV on average (23% of those formation energies) and up to 1.0. A state with fewer than two unpaired electrons had our DFT code's light search for lower electronic states, and its standard one lowered none of 180 such states. In 139 defects, VASP's r²SCAN levels on the same structures differed by 0.02 eV on average (0.8% of the first layer's HSE06 gap). In 73 cases drawn at random, a wider search from another seed found a passivated form over 0.1 eV lower in r²SCAN for 21, by up to 3.44 eV (74% of its binding energy). In 69 cases, VASP's r²SCAN binding energy on the same structures differed by 0.03 eV on average (0.5%).", "notes": ["At a level outside the gap of Si₀.₅Ge₀.₅, one of the two charges would in time give its carrier to those bands. It stays at the defect here, since this thin cell's gap is wider or its own atoms hold it.", "With the passivant: In charge 0 it lies 0.6 Å into the Si₀.₅Ge₀.₅ from interface 1, strained Si₀.₅Ge₀.₅(001) under SiO₂."], "conventions": "Edges, levels and orbitals count from each functional's own valence edge of Si₀.₅Ge₀.₅, where that layer comes nearest to the bare defect. A built-in field makes that edge vary with depth, which moves any energy that changes the charge. A binding energy is what it takes to remove the passivant, and a reaction energy is negative where passivation gives energy off. An energy at an edge or at mid-gap has the Fermi level there in Si₀.₅Ge₀.₅, and each defect in its lowest held charge. Atoms keep their numbers in the clean stack, added ones follow those, and z runs across the layers. Each near atom is at its periodic image nearest the defect, so a bond may cross the cell's edge. An IAO charge is an atom's charge in our DFT code's intrinsic atomic orbitals.", "band_edges_eV": {"HSE06": {"Si₀.₅Ge₀.₅": {"valence": 0.0, "conduction": 0.74}, "amorphous SiO₂": {"valence": -3.99, "conduction": 3.48}}, "HISS": {"Si₀.₅Ge₀.₅": {"valence": 0.0, "conduction": 0.98}, "amorphous SiO₂": {"valence": -4.53, "conduction": 4.01}}, "TASK": {"Si₀.₅Ge₀.₅": {"valence": 0.0, "conduction": 0.72}, "amorphous SiO₂": {"valence": -3.8, "conduction": 4.7}}, "r²SCAN": {"Si₀.₅Ge₀.₅": {"valence": 0.0, "conduction": 0.42}, "amorphous SiO₂": {"valence": -3.37, "conduction": 2.99}}, "G₀W₀ from HSE06, in the bulk crystal, on HSE06's scale, with no like correction to the defect's levels": {"known_error": "G₀W₀'s edges aren't shown to be better than the hybrids'. It has no vertex terms or vibrations, its gap of Si is 1.41 eV, or 26% over the 1.12 measured at room temperature, and a start from r²SCAN made seven crystals' gaps 6 to 15% narrower.", "Si₀.₅Ge₀.₅": {"valence": -0.55, "conduction": 0.43}}}, "binding_energy_eV": {"against a free H atom and a free F atom": {"with both in charge +1": {"HSE06": 7.15, "HISS": 7.4, "r²SCAN": 7.55}, "with both in charge 0": {"HSE06": 6.77, "HISS": 7.0, "r²SCAN": 7.15}, "at the valence edge": {"HSE06": 6.77, "HISS": 7.0, "r²SCAN": 7.15}, "at mid-gap": {"HSE06": 6.77, "HISS": 7.0, "r²SCAN": 7.15}, "at the conduction edge": {"HSE06": 6.77, "HISS": 7.0, "r²SCAN": 7.15}}}, "reaction_energy_at_mid-gap_eV": {"exchanging atoms with H₂ molecules and F₂ molecules": {"HSE06": -3.73, "HISS": -4.09, "r²SCAN": -3.96}, "from HF": {"HSE06": -0.82, "HISS": -1.05, "r²SCAN": -1.15}}, "effect on the gap of Si₀.₅Ge₀.₅": {"bare, it is neutral across the gap; with the passivant, it is neutral across the gap": ["HSE06", "HISS", "TASK", "r²SCAN"]}, "lowest_held_charges_as_the_Fermi_level_rises_through_that_gap": {"bare": {"HSE06": ["0"], "HISS": ["0"], "TASK": ["0"], "r²SCAN": ["0"]}, "passivated": {"HSE06": ["0"], "HISS": ["0"], "TASK": ["0"], "r²SCAN": ["0"]}}, "charge_transition_levels_eV": {"bare": {"+1/0": {"HSE06": -1.39, "HISS": -1.3, "TASK": -1.94, "r²SCAN": -1.56}}, "passivated": {"+2/+1, which are never the lowest together in HSE06": {"HSE06": -0.52, "HISS": -0.5, "TASK": -0.72}, "+2/0": {"HSE06": -0.77, "HISS": -0.7, "TASK": -0.87}, "+1/0, which are never the lowest together in HSE06": {"HSE06": -1.01, "HISS": -0.9, "TASK": -1.01, "r²SCAN": -1.16}}}, "agreement_of_the_functionals": {"spread_of_the_binding_energy_at_mid-gap": "0.38 eV, or 6% of HSE06's binding energy", "all_give_the_reaction_with_the_elements_one_sign": true}, "bare_at_mid-gap_in_HSE06": [{"charge": "0", "net_spin_moment_mu_B": 0, "atoms": [{"atom": "Si89", "bonds_angstrom": {"O107": 1.636, "Si83": 2.307, "Si104": 2.331, "Ge86": 2.37}, "bond_angles_degrees": [102.7, 103.2, 104.9, 110.4, 112.5, 121.8], "iao_charge": 0.49, "iao_charge_in_the_clean_stack": 0.49}, {"atom": "Si104", "bonds_angstrom": {"O196": 1.64, "O144": 1.65, "Si96": 2.306, "Si89": 2.331}, "bond_angles_degrees": [104.4, 107.4, 107.4, 108.0, 109.8, 119.7], "iao_charge": 1.02, "iao_charge_in_the_clean_stack": 1.02}], "distances_across_the_defect_angstrom": {"Si89–Si104": 2.33}, "largest_move_of_a_host_atom_angstrom": {"within 5 Å": 0.01, "beyond": 0.01}, "included_correction_for_periodic_images_eV": 0.0}], "passivated_in_HSE06": [{"charge": "+2", "net_spin_moment_mu_B": 0, "atoms": [{"atom": "H209", "bonds_angstrom": {"Si104": 1.587, "Si89": 1.641}, "bond_angles_degrees": [137.1], "iao_charge": -0.18}, {"atom": "F210", "bonds_angstrom": {"Si125": 1.603}, "iao_charge": -0.54}, {"atom": "Si89", "bonds_angstrom": {"O107": 1.604, "H209": 1.641, "Si83": 2.285, "Ge86": 2.332}, "bond_angles_degrees": [90.5, 104.0, 107.5, 111.4, 119.1, 120.5], "iao_charge": 0.78, "iao_charge_in_the_clean_stack": 0.49}, {"atom": "Si104", "bonds_angstrom": {"H209": 1.587, "O196": 1.605, "O144": 1.611, "Si96": 2.296}, "bond_angles_degrees": [98.4, 100.9, 107.2, 114.7, 115.2, 117.0], "iao_charge": 1.29, "iao_charge_in_the_clean_stack": 1.02}, {"atom": "Ge103", "bonds_angstrom": {"Si96": 2.333, "Ge95": 2.373, "Si105": 2.446}, "bond_angles_degrees": [104.7, 122.0, 128.3], "iao_charge": 0.16, "iao_charge_in_the_clean_stack": -0.24}, {"atom": "Si125", "bonds_angstrom": {"O201": 1.589, "F210": 1.603, "O152": 1.616, "O191": 1.618}, "bond_angles_degrees": [101.1, 104.5, 108.8, 110.1, 113.8, 117.2], "iao_charge": 1.9, "iao_charge_in_the_clean_stack": 1.51}], "distances_across_the_defect_angstrom": {"Si89–Si104": 3.0}, "new_bonds_angstrom": {"Si89–H209": 1.64, "Si104–H209": 1.59, "Si125–F210": 1.6}, "broken_bonds_angstrom": {"Si89–Si104": 3.0, "Ge103–Si125": 3.8}, "largest_move_of_a_host_atom_angstrom": {"within 5 Å": 0.86, "beyond": 0.39}, "localised_orbitals": [{"eV": -0.21, "spin": "both", "filling": 0.0, "share_on_the_near_atoms": 0.57, "largest_shares": {"Ge103": 0.41}}], "included_correction_for_periodic_images_eV": 0.12}, {"charge": "+1", "net_spin_moment_mu_B": 1, "atoms": [{"atom": "H209", "bonds_angstrom": {"Si104": 1.601, "Si89": 1.621}, "bond_angles_degrees": [137.1], "iao_charge": -0.18}, {"atom": "F210", "bonds_angstrom": {"Si125": 1.593}, "iao_charge": -0.54}, {"atom": "Si89", "bonds_angstrom": {"O107": 1.606, "H209": 1.621, "Si83": 2.286, "Ge86": 2.336}, "bond_angles_degrees": [91.3, 104.3, 106.7, 111.2, 119.2, 120.3], "iao_charge": 0.78, "iao_charge_in_the_clean_stack": 0.49}, {"atom": "Si104", "bonds_angstrom": {"H209": 1.601, "O196": 1.61, "O144": 1.616, "Si96": 2.291}, "bond_angles_degrees": [97.1, 102.0, 106.0, 114.0, 115.9, 117.9], "iao_charge": 1.28, "iao_charge_in_the_clean_stack": 1.02}, {"atom": "Ge103", "bonds_angstrom": {"Si96": 2.334, "Ge95": 2.387, "Si105": 2.417}, "bond_angles_degrees": [102.1, 115.4, 120.1], "iao_charge": -0.14, "iao_charge_in_the_clean_stack": -0.24}, {"atom": "Si125", "bonds_angstrom": {"F210": 1.593, "O201": 1.6, "O191": 1.619, "O152": 1.621}, "bond_angles_degrees": [101.8, 104.0, 111.2, 111.2, 112.1, 115.5], "iao_charge": 1.89, "iao_charge_in_the_clean_stack": 1.51}], "distances_across_the_defect_angstrom": {"Si89–Si104": 3.0}, "new_bonds_angstrom": {"Si89–H209": 1.62, "Si104–H209": 1.6, "Si125–F210": 1.59}, "broken_bonds_angstrom": {"Si89–Si104": 3.0, "Ge103–Si125": 3.53}, "largest_move_of_a_host_atom_angstrom": {"within 5 Å": 1.05, "beyond": 0.54}, "hirshfeld_spins": {"Ge103": 0.52}, "hyperfine_couplings_MHz": [{"atom": "F210", "isotope": "F-19", "isotropic": 121.4, "principal_values": [94.8, 95.7, 173.7]}, {"atom": "Ge103", "isotope": "Ge-73", "isotropic": -111.3, "principal_values": [-167.6, -83.6, -82.6]}, {"atom": "Si87", "isotope": "Si-29", "isotropic": -35.1, "principal_values": [-43.4, -31.5, -30.2]}, {"atom": "Si105", "isotope": "Si-29", "isotropic": 17.9, "principal_values": [10.2, 21.2, 22.2]}], "localised_orbitals": [{"eV": 0.49, "spin": "down", "filling": 0.0, "share_on_the_near_atoms": 0.59, "largest_shares": {"Ge103": 0.37, "Si96": 0.06}}], "included_correction_for_periodic_images_eV": 0.04}, {"charge": "0", "net_spin_moment_mu_B": 0, "atoms": [{"atom": "H209", "bonds_angstrom": {"Si89": 1.49}, "iao_charge": -0.15}, {"atom": "F210", "bonds_angstrom": {"Si104": 1.588}, "iao_charge": -0.53}, {"atom": "Si89", "bonds_angstrom": {"H209": 1.49, "O107": 1.619, "Si83": 2.288, "Ge86": 2.341}, "bond_angles_degrees": [104.2, 106.2, 110.0, 110.8, 112.0, 113.5], "iao_charge": 0.72, "iao_charge_in_the_clean_stack": 0.49}, {"atom": "Si104", "bonds_angstrom": {"F210": 1.588, "O144": 1.625, "O196": 1.633, "Ge103": 2.312}, "bond_angles_degrees": [102.1, 103.5, 104.9, 105.8, 117.5, 120.5], "iao_charge": 1.5, "iao_charge_in_the_clean_stack": 1.02}, {"atom": "Ge95", "bonds_angstrom": {"Si85": 2.365, "Si98": 2.389, "Ge84": 2.408, "Si96": 2.424}, "bond_angles_degrees": [94.9, 102.0, 102.9, 108.5, 113.7, 134.3], "iao_charge": -0.2, "iao_charge_in_the_clean_stack": -0.16}, {"atom": "Ge103", "bonds_angstrom": {"Si104": 2.312, "Si105": 2.359, "Si96": 2.374, "Si125": 2.409}, "bond_angles_degrees": [98.5, 100.4, 102.3, 110.9, 118.6, 120.8], "iao_charge": -0.41, "iao_charge_in_the_clean_stack": -0.24}, {"atom": "Si96", "bonds_angstrom": {"Ge103": 2.374, "Si87": 2.396, "Ge95": 2.424, "Ge88": 2.441}, "bond_angles_degrees": [96.2, 105.7, 107.5, 110.3, 110.5, 125.7], "iao_charge": 0.08, "iao_charge_in_the_clean_stack": -0.06}], "distances_across_the_defect_angstrom": {"Si89–Si104": 3.75}, "new_bonds_angstrom": {"Si89–H209": 1.49, "Ge95–Si96": 2.42, "Ge103–Si104": 2.31, "Si104–F210": 1.59}, "broken_bonds_angstrom": {"Si89–Si104": 3.75, "Ge95–Ge103": 3.57, "Si96–Si104": 3.65}, "largest_move_of_a_host_atom_angstrom": {"within 5 Å": 1.47, "beyond": 0.42}, "included_correction_for_periodic_images_eV": 0.0, "near_atoms_angstrom": {"Si104": [-0.76, -0.31, 0.98], "O144": [-1.0, 1.11, 0.25], "O196": [0.75, -0.93, 0.95], "H209": [0.37, -0.36, -1.55], "Si89": [1.34, 0.69, -1.96], "O107": [2.01, 1.43, -0.69], "F210": [-0.96, -0.01, 2.53], "Ge103": [-2.17, -2.1, 0.59], "Si101": [-2.12, 2.24, -0.24], "Si131": [1.34, -2.16, 1.86], "Si97": [2.12, 2.86, 0.06], "Si96": [-1.93, -2.43, -1.75], "Ge86": [0.13, 2.23, -3.24], "Si87": [-2.62, -0.48, -2.95], "O204": [1.64, -1.56, 3.34], "O173": [-0.07, 2.32, 3.51], "Ge88": [0.08, -3.23, -2.87], "Si83": [2.93, -0.44, -3.16], "O174": [-3.73, 0.23, 2.2], "Si125": [-1.3, -3.7, 2.16], "Si105": [-4.17, -1.14, 1.39], "Si134": [1.56, -0.3, 4.37], "O179": [0.04, 0.01, 4.81], "Si122": [-0.82, 1.38, 4.61], "O169": [-2.38, 1.1, 4.34], "Si135": [-3.82, 0.69, 3.76], "Ge95": [-3.61, -4.17, -1.94], "Si85": [-2.47, 5.02, -3.13], "Ge84": [-5.33, -3.08, -3.22], "Si98": [-5.12, -5.21, -0.4]}}], "hydrogen's_vibrations_in_r²SCAN": {"charge": "0", "stretches_with_only_that_bond's_atoms_moving_per_cm": [{"bond": "Si89–H209", "length_angstrom": 1.49, "with_H": {"harmonic": 2151, "anharmonic_fundamental": 2072}, "with_D": {"harmonic": 1548, "anharmonic_fundamental": 1507}}]}, "higher_forms_with_the_passivant": {"charge 0": {"r²SCAN": [{"eV_higher": 0.36, "net_spin_moment_mu_B": 0, "new_bonds_angstrom": {"Si89–H209": 1.49, "Si104–F210": 1.62}, "broken_bonds_angstrom": {"Si89–Si104": 3.41}}, {"eV_higher": 0.63, "net_spin_moment_mu_B": 0, "new_bonds_angstrom": {"Si89–H209": 1.5, "Si104–F210": 1.62}, "broken_bonds_angstrom": {"Si89–Si104": 3.92}}, {"eV_higher": 0.92, "net_spin_moment_mu_B": 0, "new_bonds_angstrom": {"Si89–F210": 1.62, "Si104–H209": 1.48}, "broken_bonds_angstrom": {"Si89–Si104": 3.75}}, {"eV_higher": 0.99, "net_spin_moment_mu_B": 0, "new_bonds_angstrom": {"Si89–H209": 1.6, "Si104–H209": 1.63, "Si125–F210": 1.6}, "broken_bonds_angstrom": {"Si89–Si104": 3.03, "Ge103–Si125": 3.18}}, {"eV_higher": 1.71, "net_spin_moment_mu_B": 0, "new_bonds_angstrom": {"Si89–Si96": 2.35, "Ge103–Si104": 2.48, "Si104–F210": 1.68, "O107–H209": 1.0}, "broken_bonds_angstrom": {"Si89–Si104": 3.64, "Si96–Ge103": 3.48}}]}}, "charges_tried_and_not_held_with_the_passivant": {"r²SCAN": {"+2": "a hole lay in the stack's own filled states, wholly or in part"}}, "run_times": ["r²SCAN relaxation in our DFT code, 13 runs (208 atoms): 54 to 414 s each on 16 vCPUs (AMD EPYC, AMD EPYC 9755, Intel Xeon).", "search of the defect's forms with the learned potential PET-MAD, 4 runs (208 to 210 atoms): 115 to 206 s each on 16 vCPUs (Intel Xeon).", "r²SCAN single point with a search for lower states in our DFT code, 4 runs (208 atoms): 113 to 633 s each on 16 vCPUs (AMD EPYC, Intel Xeon).", "r²SCAN rough single points on the proposed forms in our DFT code, 7 runs (208 to 210 atoms): 52 to 145 s each on 16 vCPUs (AMD EPYC 9755, Intel Xeon).", "relaxations with a learned potential, and not DFT, 9 runs (208 to 210 atoms): 4 to 15 s each on one shared H100.", "HSE06 relaxation in our DFT code, 4 runs (208 atoms): 292 to 3,841 s each on 16 vCPUs (AMD EPYC, Intel Xeon).", "HSE06 single point with a search for lower states in our DFT code (208 atoms): 31 s on one H200.", "HSE06 single point with a search for lower states in our DFT code, 6 runs (208 to 210 atoms): 34 to 46 s each on one H100.", "HISS single point with a search for lower states in our DFT code, 6 runs (208 to 210 atoms): 48 to 64 s each on one H100.", "TASK single point with a search for lower states in our DFT code, 5 runs (208 to 210 atoms): 11 to 22 s each on one H100.", "TASK single point with a search for lower states in our DFT code (208 atoms): 99 s on 16 vCPUs (AMD EPYC).", "r²SCAN relaxation in our DFT code, 21 runs (208 to 210 atoms): 11 to 24 s each on one H100.", "r²SCAN single point with a search for lower states in our DFT code, 3 runs (210 atoms): 12 to 20 s each on one H100.", "HSE06 relaxation in our DFT code, 3 runs (210 atoms): 16 to 24 s each on one H100.", "r²SCAN displacements of hydrogen in our DFT code (210 atoms): 355 s on 16 vCPUs (Intel Xeon 6975P-C)."]}